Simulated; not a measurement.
{"formula": "C12H13N7O3", "space_group": "P-1", "property": "refractive index and optical absorption", "method": {"name": "r²SCAN+rVV10 by independent particles, moved to HSE06's gap, without excitons, local fields, phonons or spin–orbit coupling", "program": "dft", "known_error": "In our tests on three crystals of molecules or rare-gas atoms the refractive index was 6 to 9% too high, partly because their relaxed cells are denser than the measured ones."}, "notes": ["Local fields, which are strong in a molecule or a molecular ion, would lower the index most along its bonds, and can halve the birefringence, though they hardly changed a carbonate's.", "The onsets rest on HSE06's gap, which is too narrow in such crystals, and leave out excitons, which lower a real edge and so take back much of that error, or reverse it. In our two tests, that gap lay 0.3 and 0.4 eV above the measured edge of absorption.", "Coordinates of k are in the reciprocal axes of the conventional cell.", "The remaining notes are on the crystal's structure and ground state.", "In a crystal of molecules, the gap in r²SCAN+rVV10 was typically 35 to 45% narrower than by G₀W₀ in our tests."], "caution": "Some of these results are doubtful; see the notes after them.", "values": {"refractive_index_at_long_wavelengths": 1.77, "electronic_permittivity": 3.14, "refractive_index_at_589_nm": 1.82, "refractive_index_at_589_nm_by_polarisation": {"at 32° from a": 1.5, "at 29° from b": 1.95, "at 31° from c": 1.97}, "birefringence_at_long_wavelengths": 0.419, "birefringence_at_589_nm": 0.463, "abbe_number": 21, "onset_of_direct_absorption_at_1_per_μm_eV": 3.41, "onset_above_band_gap_eV": 0.04, "onset_of_direct_absorption_at_10_per_μm_eV": 4.56, "direct_absorption_at_589_nm_per_μm": 0, "efficiency_of_an_ideal_solar_cell_0.5_μm_thick_by_direct_absorption_percent": 1.2}, "structure": {"cell": {"a": 7.256, "b": 7.526, "c": 12.583, "alpha": 85.77, "beta": 74.82, "gamma": 70.53}, "sites": [["C", "2i", 0.0286, 0.1042, 0.1366], ["C", "2i", 0.0372, 0.6468, 0.725], ["C", "2i", 0.0462, 0.1638, 0.2433], ["C", "2i", 0.0687, 0.2818, 0.4317], ["C", "2i", 0.152, 0.0921, 0.4004], ["C", "2i", 0.2675, 0.1335, 0.6742], ["C", "2i", 0.3029, 0.4567, 0.0658], ["C", "2i", 0.4264, 0.5448, 0.3651], ["C", "2i", 0.4289, 0.3767, 0.2029], ["C", "2i", 0.4165, 0.9665, 0.8231], ["C", "2i", 0.4213, 0.7954, 0.6589], ["C", "2i", 0.4784, 0.2134, 0.1428], ["H", "2i", 0.0788, 0.3295, 0.5088], ["H", "2i", 0.1129, 0.5442, 0.7781], ["H", "2i", 0.1048, 0.8734, 0.0389], ["H", "2i", 0.1271, 0.1274, 0.6611], ["H", "2i", 0.1938, 0.8298, 0.1581], ["H", "2i", 0.2288, -0.0122, 0.4526], ["H", "2i", 0.2244, 0.5382, 0.007], ["H", "2i", 0.2346, 0.2458, 0.7324], ["H", "2i", 0.3103, 0.5429, 0.44], ["H", "2i", 0.3647, 0.1561, 0.5959], ["H", "2i", 0.3703, 0.6659, 0.3157], ["H", "2i", 0.4002, 0.1892, -0.01], ["H", "2i", 0.4425, 0.4487, 0.6108], ["O", "2i", 0.0707, 0.7774, 0.9189], ["O", "2i", 0.3689, 0.1189, 0.871], ["O", "2i", 0.3816, 0.8043, 0.5693], ["N", "2i", 0.0264, 0.5869, 0.6306], ["N", "2i", 0.1221, 0.924, 0.108], ["N", "2i", 0.1408, 0.0326, 0.3059], ["N", "2i", 0.3204, 0.5283, 0.1554], ["N", "2i", 0.37, 0.9575, 0.7224], ["N", "2i", 0.3946, 0.2695, 0.0547], ["N", "2i", 0.4826, 0.3744, 0.2993]], "relaxed_in": "r²SCAN+rVV10", "starting_structure": "a measured one from the Crystallography Open Database"}, "ground_state": {"method": "r²SCAN+rVV10", "program": "dft", "energy_above_hull_meV_per_atom": 174, "magnetic_order": "none"}, "notes_on_the_results": {"notes": ["Every transition is moved up by 0.87 eV, which makes the least direct gap 3.39 eV, as in HSE06. The band gap in HSE06 is 3.37 eV, and without phonons nothing is absorbed between the two.", "The transition across r²SCAN+rVV10's least direct gap, at a point near k = (0.44, 0.5, −0.28), is weak: its Kane energy 2|p|²/m is 0.06 eV, as a mean over polarisations. The first transition at that point whose mean Kane energy is 1 eV or more lies 1.18 eV higher.", "Some polarisation reaches 1 per μm at 3.39 eV, but from 3.76 to 3.96 eV none does, and only at 4.31 eV do they all. The first polarisation lies at 32° from a and the last at 7° from a, 26° apart. In between, the strongest absorption falls back to 0.00 per μm, at 3.83 eV.", "Up to 10 eV, the mean ε₂, smoothed by 0.1 eV, has 7 peaks, of which the lowest in energy and the most prominent are 0.31 at 3.6 eV, 2.9 at 4.7 eV, 4.4 at 6.0 eV and 2.4 at 7.4 eV.", "A weaker band lies below the main absorption, and the onset at 1 per μm may be either's.", "The remaining notes are on the crystal's structure and ground state.", "Its volume ends 6% smaller than in the measured structure from which it began. The calculation leaves out thermal and zero-point expansion."]}, "run_times": {"this_property": ["HSE06 single point with band energies (70 atoms, 18 k-points, bands at 7 k-points): 70 s on 32 vCPUs (Intel Xeon).", "r²SCAN+rVV10 single point with independent-particle optics (70 atoms, 32 k-points, 273 bands, k·p interpolation between the k-points): 83 s on 16 vCPUs (Intel Xeon).", "r²SCAN+rVV10 single point with independent-particle optics (70 atoms, 32 k-points, 1 k-point for the optics, 95 empty bands): 57 s on 16 vCPUs (Intel Xeon).", "Together these used 75 vCPU-minutes."]}}